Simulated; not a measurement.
{"film": "amorphous InGaZnO₄", "defect": "one added H", "method": "Plane-wave PAW DFT in VASP 6.6.1, with the potentials In_d, Ga_d_GW, Zn, O and H, at 450 eV, in a periodic amorphous cell of about 72 metal atoms, made self-consistent at the one k-point (¼, ¼, ¼). Each run begins with a rough one in PBEsol, which in a charged cell gives a BRMIX warning, as it starts from neutral atoms. Every run is a single point at a structure that r²SCAN relaxed in our DFT code, in a cell that a learned potential had quenched. A defect's structure is a minimum from a search about one site. It needn't be the lowest there, nor its charge the stable one. The cell has one defect for about 100 O, and a uniform background cancels any charge. Its O are matched to the perfect film's by the least movement, which also names any vacant site, and a distance from the defect is from the nearest of that site and its H. r²SCAN and LAK are meta-GGAs, and HSE06 is a screened hybrid. A quadrupole coupling, as NMR sees it, is C_Q = eQV_zz/h, where V_zz is the largest principal value in size of the electric field gradient at the nucleus, with the atoms at rest and no spin. η is that tensor's asymmetry, from 0 to 1, and near 1 the sign of C_Q means little. Q is 2.85783 for ²H, −25.58 for ¹⁷O, 772 for ¹¹⁵In, 107 for ⁷¹Ga and 122 for ⁶⁷Zn, in mb (Pyykkö, Mol. Phys. 116, 1328, 2018), the last good to 8%. The cores are frozen, so their polarisation is left out. The atoms described are any H, any hydroxyl's O, the nearest metal to any H on metal and, where electrons are trapped, the nearby metal or pair of metals whose spheres gain most s electrons in r²SCAN. Beside an H, those must also match the metals that hold the electrons in our DFT code. If that leaves no O or no metal, the most changed one is added, which is that within 4 Å whose 1s level the defect moves most, up or down. In, Ga and Zn count as bonded to O within 2.65, 2.35 and 2.5 Å, and to H within 2.45, 2.2 and 2.25, and H to O within 1.3.", "film's_making": "The film is modelled by 8 cubic, periodic and stoichiometric cells of 168 atoms, with no surface and no hydrogen of their own. A learned potential cooled each from a melt, at 10 K/ps from 1,900 to 700 K, at no pressure. r²SCAN relaxed the cells to zero pressure, though a cube keeps a shear stress of about 1 GPa, and aged them: it put a vacancy (neutral, and +2) or a proton at each O, or a hydride beside each metal atom, relaxed, undid that and relaxed again, and kept any form that was over 0.04 eV lower with no O–O or metal–metal bond. A wider search can still find lower ones. A sputtered or ALD film isn't made so, and its structure may differ.", "known_errors": "Against PySCF's r²SCAN with all electrons in 11 small molecules, the gradients at In, Ga and Zn were on average 10 to 12% too small with the usual potentials, and 2 to 4% with semicore ones, which free the next s and p shells. With either they were about 4% too small at O, and 3% too large at H. In four cells of amorphous InGaZnO₄, semicore potentials raised In's by 10%, Ga's by 9% and Zn's by 4%. No value here is corrected for that. In five defects' cells with the usual potentials, a cutoff of 600 eV or four k-points moved an element's in r²SCAN by under 1% on average. No larger cell was tried, and no second code has repeated a film.", "lab_check": "Against seven measured couplings of Zn, Ga and O in crystalline oxides and hydroxides, r²SCAN's median miss was 20%, which misses our bar of 15%, LAK's 20% and HSE06's 18%. r²SCAN's were 20 to 26% too small at three Ga, 43% at the one Zn, and up to 17% too large at three O. With semicore potentials, which we tried afterwards, its median miss was 18%. We found none at In or H, or in a film.", "series": "Quadrupole couplings: added H atoms in amorphous InGaZnO₄", "cell": {"name": "cell 1, site 119", "atoms_with_no_defect": "In24 Ga24 Zn24 O96", "side_Å": 12.93, "film's_density_g/cm³": 5.84}, "charge": "+1", "hydrogen_is": "a hydroxyl", "atoms_within_4_Å_of_the_defect_or_described_below,_by_their_numbers_in_this_cell,_xyz_in_Å": "H 168: 0.00 0.00 0.00; O 82: 0.74 -0.63 -0.05; O 99: -1.62 0.37 0.94; In 18: 0.21 -2.32 1.08; Ga 26: -0.75 0.37 2.56; O 132: -1.40 -0.78 -2.18; Zn 67: 2.61 -0.54 0.45; Zn 64: 1.08 2.18 -1.48; O 95: 1.53 0.60 -2.34; O 148: 0.77 1.42 2.53; Ga 38: 0.22 -0.51 -2.97; O 119: -1.72 -2.49 0.26; Ga 37: -2.83 -1.07 0.70; O 157: -0.57 2.98 -1.00; O 80: -0.28 -1.38 2.94; Zn 58: -2.26 2.23 0.79; O 117: 2.27 -2.46 1.11; In 5: -2.91 0.68 -2.08; O 136: 3.46 0.86 1.30; Ga 44: 2.53 0.93 2.92; O 123: -1.41 1.60 -3.38", "nuclei": [{"nucleus": "²H of atom 168", "is": "a hydroxyl's H", "neighbours_(and_how_many_O_each_metal_has)": "nearest O at 0.972 and 1.91 Å; its O has Zn at 1.94 Å (4 O), In at 2.09 Å (5 O)", "C_Q_MHz": {"r²SCAN": 0.271, "LAK": 0.27, "HSE06": 0.272}, "η": {"r²SCAN": 0.04, "LAK": 0.04, "HSE06": 0.04}}, {"nucleus": "¹⁷O of atom 82", "is": "a hydroxyl's O", "neighbours_(and_how_many_O_each_metal_has)": "Zn at 1.94 Å (4 O), In at 2.09 Å (5 O); H at 0.972 Å", "from_the_defect_Å": 0.97, "in_the_perfect_film": "Ga at 1.86 Å (4 O), Zn at 1.95 Å (4 O), In at 2.10 Å (5 O)", "moved_from_there_Å": 0.48, "in_the_perfect_film_in_r²SCAN": {"C_Q_MHz": 4.3, "η": 0.49}, "C_Q_MHz": {"r²SCAN": -6.31, "LAK": -6.47, "HSE06": -6.38}, "η": {"r²SCAN": 0.68, "LAK": 0.61, "HSE06": 0.7}}, {"nucleus": "⁷¹Ga of atom 44", "is": "the most changed metal within 4 Å", "neighbours": "O at 1.83, 1.85, 1.86 and 1.87 Å; nearest metal Zn at 2.88 Å", "from_the_defect_Å": 3.97, "in_the_perfect_film": "O at 1.85, 1.89, 1.90, 1.91 and 2.19 Å; nearest metal Zn at 2.93 Å", "moved_from_there_Å": 0.05, "in_the_perfect_film_in_r²SCAN": {"C_Q_MHz": -8.8, "η": 0.54}, "C_Q_MHz": {"r²SCAN": -11.7, "LAK": -11.7, "HSE06": -12.1}, "η": {"r²SCAN": 0.48, "LAK": 0.51, "HSE06": 0.47}}], "other_atoms_within_4_Å": {"columns": "the atom (and its neighbours), its distance from the defect in Å, C_Q in MHz in the perfect film in r²SCAN, the same here in r²SCAN, LAK and HSE06, and η here in r²SCAN", "rows": ["O 99 (Ga2Zn) 1.91 4.97 4.33 4.15 4.43 0.61", "In 18 (5 O) 2.57 -261 -235 -234 -249 0.66", "Ga 26 (4 O) 2.69 -7.4 8.7 8.7 9.0 0.65", "O 132 (In2Ga) 2.70 5.63 4.92 4.53 5.14 0.53", "Zn 67 (4 O) 2.71 -27.5 27.2 27.6 27.7 0.56", "Zn 64 (3 O) 2.84 50.4 55.6 56.6 56.3 0.17", "O 95 (InGaZn, was InGaZn2) 2.86 2.37 5.99 5.59 6.19 0.15", "O 148 (Ga2Zn) 3.00 5.11 5.08 4.77 5.23 0.28", "Ga 38 (4 O) 3.02 -15.9 24.0 24.2 24.8 0.78", "O 119 (In2Ga) 3.04 3.71 -3.69 -3.52 -3.82 0.94", "Ga 37 (4 O) 3.11 -10.3 -12.2 -12.1 -12.7 0.81", "O 157 (GaZn2) 3.19 4.11 3.92 3.81 4.03 0.42", "O 80 (InGa2) 3.26 5.17 4.97 4.74 5.16 0.28", "Zn 58 (4 O) 3.27 16.6 15.6 15.9 16.1 0.88", "O 117 (In2Zn2) 3.53 1.78 1.81 1.66 1.94 0.52", "In 5 (5 O) 3.65 -164 143 -142 150 0.99", "O 136 (InGaZn) 3.80 4.85 4.66 4.28 4.91 0.62", "O 123 (InGaZn) 3.99 2.78 2.36 2.24 2.43 0.25"]}, "run_times": ["r²SCAN ground state, with core levels and field gradients, in VASP, 2 runs (168 to 169 atoms): 577 to 748 s each on 16 vCPUs (AMD EPYC).", "LAK ground state, with core levels and field gradients, in VASP (169 atoms): 745 s on 16 vCPUs (AMD EPYC).", "HSE06 ground state, with core levels and field gradients, in VASP (169 atoms): 4,001 s on 16 vCPUs (AMD EPYC)."]}